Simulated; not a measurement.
{"formula": "KRhPaS3", "space_group": "Cmcm", "property": "electric field gradients and quadrupole couplings", "method": {"name": "r²SCAN", "program": "dft", "known_error": "In our tests on 74 crystals, 83 quadrupole couplings of various elements lay typically 10% from the measured ones, and within 25% four times in five, though small ones can be far off."}, "notes": ["The gradients are for atoms at rest. Vzz is the tensor's principal value of largest size. A coupling is the size of eQVzz/h, for the isotope's tabulated quadrupole moment Q (Stone, IAEA, INDC(NDS)-0833, 2021). A site's number counts its element's sites in the structure's order.", "Spin–orbit coupling is left out, which can move the gradients at and beside Pa. In our tests it moved some heavy elements' by next to nothing, and Bi's in Bi₂Se₃ by over half.", "The remaining notes are on the crystal's structure and ground state.", "Few compounds of Pa have been made, so a missing competing phase is likelier than usual.", "r²SCAN puts the filled 5f levels of protactinium too high and the empty ones too low, which can close a gap."], "caution": "Some of these results are doubtful; see the notes after them.", "values": {"sites": {"K": {"Vzz_1e21_V_per_m2": 0.99, "asymmetry": 0.54, "Vzz_axis": "along a", "isotope": "39K", "quadrupole_coupling_size_MHz": 1.44, "highest_NQR_line_MHz": 0.756}, "Rh": {"Vzz_1e21_V_per_m2": -13.1, "asymmetry": 0.75}, "Pa": {"Vzz_1e21_V_per_m2": null}, "S1": {"Vzz_1e21_V_per_m2": 8.9, "asymmetry": 0.56, "isotope": "33S", "quadrupole_coupling_size_MHz": 14.9, "highest_NQR_line_MHz": 7.85}, "S2": {"Vzz_1e21_V_per_m2": 5.82, "asymmetry": 0.08, "isotope": "33S", "quadrupole_coupling_size_MHz": 9.77, "highest_NQR_line_MHz": 4.89}}}, "structure": {"cell": {"a": 3.749, "b": 14.613, "c": 10.135}, "sites": [["K", "4c", 0, 0.2549, 0.25], ["Rh", "4c", 0, 0.528, 0.25], ["Pa", "4a", 0, 0, 0], ["S", "4c", 0, 0.9328, 0.25], ["S", "8f", 0, 0.3716, 0.5583]], "relaxed_in": "r²SCAN", "starting_structure": "a calculated one from the Alexandria database"}, "ground_state": {"method": "r²SCAN", "program": "dft", "energy_above_hull_meV_per_atom": 0, "magnetic_order": "none"}, "notes_on_the_results": {"notes": ["In 10²¹ V/m², Vzz comes out as −9.3 (asymmetry 0.80) at Pa. That isn't given as a value, since the f shell may be partly filled, and this calculation can't be relied on for which of its orbitals are filled.", "At Rh, S1 and S2, a coarser mesh of k-points may change the gradient by up to a quarter, or by 0.04 × 10²¹ V/m² where it is small.", "Where the asymmetry is near 1, Vzz's sign and axis say little."]}, "run_times": {"this_property": ["r²SCAN single point with electric field gradients, 2 runs (12 atoms): 18 s (432 k-points) and 25 s (800 k-points) on 16 vCPUs (AMD EPYC)."]}}